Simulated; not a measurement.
{"step": "Ru(cyclo[CH2CHCHCHCHCH])(C6H6)* → Ru(C6H6)* + cyclo[CH2CHCHCHCHCH]*", "abbreviations": {"C6H6": "benzene, C6H6"}, "face": "Ru(10-15)", "about": "Part of a network of reactions for the thermal atomic layer deposition of Ru on itself. The slab was cut from the crystal at rev-vdW-DF2's lattice (a = 2.711, c = 4.276 Å), and is 7.2 Å thick, with its lowest 50% of atoms held. It has narrow (0001) terraces, between steps of both close-packed sorts. In rev-vdW-DF2's tests of this slab with Cl, CO and an adatom, a finer k-mesh than the energies' moved an energy of adsorption by up to 0.01 eV (0.6%), a wider cell (where the site was the same) by 0.01 eV (0.6%), and more held layers by 0.13 eV (7.0%), where the percentages are of those energies' mean size.", "method": "Plane-wave PAW DFT in our DFT code. rev-vdW-DF2 made the structures and vibrations, from starts that learned potentials proposed, and r²SCAN+rVV10, optB88-vdW and RPBE are single points on those structures. optB88-vdW is close kin to rev-vdW-DF2, so their agreement shows little, and RPBE has no dispersion, so it binds large fragments too weakly. A star marks what is adsorbed. Each fragment is alone in its cell on a clean face, where a film that grows is crowded and rough. Energies are electronic, with no zero-point energy unless they say so. The slab is Ru100, with its lowest 50 atoms held, in a cell of 1.69 nm² by 25 Å, with a dipole correction. Its k-mesh is 2×2 shifted for structures and 2×2 shifted for energies, which are extrapolated from a Gaussian smearing of 0.2 eV. Each energy had a search for lower electronic states. rev-vdW-DF2's also tested for a magnet, and the other methods have spin only where it found one. Wavenumbers are with the slab held still, so by the reduced mass the stretch of a bond to one of its atoms is too low, by up to about half where that atom is much the lighter. Reactants and products are each at their lowest found, and apart, from runs that aren't among those timed here. Atoms count as bonded within 1.22 times the sum of their covalent radii plus 0.1 Å, and hollows of different stacking aren't told apart.", "search": "The learned potential PET-MAD began 32 scans, and refined the lowest, which it also tried at 24 other places. Another learned potential climbed from 32 copies of the lowest tops. DFT tried 2 of the lowest paths, and a lower one may exist. Moves between sites and conformers are taken to be faster than the step. One calculator jumped between all these structures, which is the likely cause of any warning on its trajectory's energy.", "known_errors": ["Against 15 barriers of small molecules on Ru, Rh, Ir and NiAl, derived from measurements (three are those of functionals that match molecular beams, one of them RPBE), the mean absolute error was 0.41 eV (46% of the mean size) in rev-vdW-DF2, 0.50 (55%) in r²SCAN+rVV10, 0.35 (39%) in optB88-vdW and 0.16 (18%) in RPBE. On average rev-vdW-DF2 put the 7 from the gas 0.56 eV (77%) too low, the 5 splittings on the surface 0.29 eV (31%) too low and the 3 recombinations 0.28 eV (22%) too high. In rev-vdW-DF2, 29 differences between them of over 0.2 eV (0.87 on average) were 58% off, and 86% had the right sign. So rev-vdW-DF2 missed our pass mark (0.2 eV and 25%, with differences under 50% off and 85% right in sign). RPBE met it. Trends between faces are barely tested. No measured case had a halogen, a precursor or a large ligand, or was on Mo or a silicide.", "In all 26 whole reactions that were checked against tabulated enthalpies (of metal halides, carbonyls and RuO₄), all four methods put the way from the gaseous precursor to the film too far uphill, by a mean 1.6 to 1.9 eV a molecule (47% to 57% of the mean size). Their spread doesn't show this error, and how it's shared among the steps is unknown.", "A random 162 steps were searched again on PET-MAD alone, about three times as hard and from another seed. In rev-vdW-DF2 its top was over 0.1 eV lower (about 14% of a typical barrier) in 24, and that much higher in 11. Only 10 of the lower ones were converged saddles that lead to the products, and those were at most 0.5 eV lower.", "As a test of the program alone, VASP made r²SCAN+rVV10 single points on the same structures for 1099 steps of smaller fragments without spin. Its barriers differed from our DFT code's by a mean 0.004 eV (0.6% of their mean size), and by at most 0.03."], "outcome": "The top is a saddle that was converged on DFT's forces, with a negative curvature along its mode. DFT relaxations from its two sides gave the structures before and after it. Those could stop at 0.05 eV/Å, so either may be a shelf and no true minimum.", "top_above_the_reactants_eV": {"rev-vdW-DF2": 0.49, "r²SCAN+rVV10": 0.54, "optB88-vdW": 0.38, "RPBE": 0.25, "range": "0.29 eV, 70% of their mean size (0.16 eV without RPBE)"}, "reaction_energy_eV": {"rev-vdW-DF2": -0.46, "r²SCAN+rVV10": -0.52, "optB88-vdW": -0.54, "RPBE": -0.8, "range": "0.34 eV, 59% of their mean size (0.08 eV without RPBE)", "signs": "agree"}, "rates": {"about": "By transition-state theory, at kT/h over the highest in free energy of the top and the two sides, with no tunnelling, diffusion or count of equivalent paths. Where two fragments meet, a constant is per site, and is to be multiplied by both coverages. The adsorbate's atoms vibrate harmonically on a rigid slab, with imaginary modes and those under 50 cm⁻¹ raised to that, which understates the entropy of what is loosely bound.", "°C": [200, 300, 400], "forward": {"rev-vdW-DF2_zero_point_change_to_the_top_eV": 0.03, "rev-vdW-DF2_prefactor_over_the_top_at_300_°C_per_s": "1.4e+13", "log10_rate_constant_per_s": {"rev-vdW-DF2": [7.7, 8.7, 9.4], "r²SCAN+rVV10": [7.1, 8.2, 8.9], "optB88-vdW": [8.7, 9.5, 10.1], "RPBE": [10.1, 10.7, 11.1], "range": [3.0, 2.5, 2.2], "range_without_RPBE": [1.6, 1.3, 1.2]}}, "backward": {"rev-vdW-DF2_zero_point_change_to_the_top_eV": -0.03, "rev-vdW-DF2_prefactor_over_the_top_at_300_°C_per_s": "1.0e+12", "log10_rate_constant_per_s": {"rev-vdW-DF2": [2.2, 4.0, 5.2], "r²SCAN+rVV10": [1.0, 2.9, 4.3], "optB88-vdW": [2.4, 4.1, 5.3], "RPBE": [1.0, 3.0, 4.3], "range": [1.4, 1.2, 1.0], "range_without_RPBE": [1.4, 1.2, 1.0]}}}, "in_rev-vdW-DF2": {"apart": {"Ru(cyclo[CH2CHCHCHCHCH])(C6H6)*": "Ru to 5 Ru; C to 1 Ru (×10)", "Ru(C6H6)*": "Ru to 5 Ru; C to 1 Ru (×4)", "cyclo[CH2CHCHCHCHCH]*": "C to 1 Ru (×4)"}, "along_the_path": {"before": {"eV_against_the_top_on_the_structures_mesh": -0.34, "parting_Ru1–C11_Å": 2.47, "bonded": "Ru to 5 Ru; C to 1 Ru (×9)"}, "top": {"eV_against_the_top_on_the_structures_mesh": 0.0, "parting_Ru1–C11_Å": 3.14, "bonded": "Ru to 5 Ru; C to 1 Ru (×8)"}, "after": {"eV_against_the_top_on_the_structures_mesh": -0.38, "parting_Ru1–C11_Å": 4.03, "bonded": "Ru to 5 Ru; C to 1 Ru (×9)"}}, "at_the_top": {"bonds_to_the_slab_Å": {"Ru1–Ru(s)": [2.5, 2.5, 2.52, 2.74, 2.78], "C2–Ru(s)": [2.24], "C4–Ru(s)": [2.23], "C6–Ru(s)": [2.17], "C13–Ru(s)": [2.14], "C15–Ru(s)": [2.27], "C17–Ru(s)": [2.25], "C19–Ru(s)": [2.25], "C25–Ru(s)": [2.21]}, "own_bonds_Å": {"C2–C4": 1.45, "C4–C6": 1.43, "C6–C8": 1.51, "C8–C11": 1.53, "C2–C13": 1.43, "C11–C13": 1.45, "C15–C17": 1.46, "C17–C19": 1.43, "Ru1–C21": 2.22, "C19–C21": 1.45, "Ru1–C23": 2.3, "C21–C23": 1.42, "C15–C25": 1.43, "C23–C25": 1.44}, "bader_charge_e": -0.6, "bader_charges_e": {"Ru1": 0.13, "C2": -0.1, "C4": -0.11, "C6": -0.12, "C8": 0.06, "C11": -0.14, "C13": -0.12, "C15": -0.1, "C17": -0.1, "C19": -0.1, "C21": -0.11, "C23": -0.1, "C25": -0.1}, "work_function_eV": {"clean": 4.87, "with_it": 4.06}, "d_band_centre_of_the_bonded_atoms_when_clean_eV": -1.42, "largest_move_of_a_slab_atom_Å": 0.2, "wavenumbers_cm-1": "94i 50 88 88 104 111 118 159 170 205 284 292 296 298 320 348 434 441 446 519 543 550 556 586 613 728 730 749 763 771 779 812 835 839 845 858 862 878 900 922 944 945 956 979 991 1054 1083 1100 1105 1108 1122 1145 1237 1287 1293 1334 1344 1355 1371 1380 1393 1405 1430 1432 1446 2793 2952 3024 3027 3041 3044 3049 3057 3060 3064 3071 3075 3075", "structure_Å": "Ru1 0.00 0.00 0.54; C2 -4.93 -1.78 2.06; H3 -6.01 -1.74 2.25; C4 -4.29 -3.07 1.98; H5 -4.94 -3.95 2.01; C6 -2.88 -3.22 2.20; H7 -2.52 -4.17 2.62; C8 -2.09 -1.99 2.54; H9 -2.08 -1.86 3.65; H10 -1.04 -2.11 2.22; C11 -2.72 -0.74 1.93; H12 -2.16 0.19 2.09; C13 -4.14 -0.59 2.18; H14 -4.55 0.34 2.57; C15 2.62 2.26 1.82; H16 3.27 3.14 1.90; C17 3.26 0.94 1.84; H18 4.34 0.90 1.95; C19 2.48 -0.21 2.15; H20 2.98 -1.13 2.45; C21 1.07 -0.07 2.49; H22 0.59 -0.89 3.02; C23 0.46 1.21 2.44; H24 -0.52 1.35 2.89; C25 1.23 2.39 2.12; H26 0.84 3.36 2.42; Ru(s) -0.64 1.32 -1.51; Ru(s) 0.73 -1.21 -1.52; Ru(s) -1.98 -1.04 -0.58; Ru(s) 1.38 2.34 -0.08; Ru(s) 2.67 -0.07 -0.08; Ru(s) -4.47 -0.83 0.09; Ru(s) -3.19 -3.33 0.05"}}, "notes": ["Whatever has over nine atoms other than H is in a wider cell than the rest. Each energy is taken against its own cell's clean slab."], "doubts": ["Some of these results are doubtful; see the notes after them."], "notes_on_the_results": {"doubts": ["Ru(cyclo[CH2CHCHCHCHCH])(C6H6)* has a ring that lies on the slab, and holds its Ru by only one carbon, so it's well on the way to splitting."]}, "run_times": ["a search for a fragment's poses with the learned potential PET-MAD (126 atoms): 1,315 s on 16 vCPUs (AMD EPYC).", "a search for a step's saddles with the learned potential PET-MAD (126 atoms): 1,850 s on 16 vCPUs (Intel Xeon).", "rev-vdW-DF2 search for a saddle and its ends in our DFT code, with the learned potential PET-MAD choosing the steps (126 atoms): 4,351 s on 16 vCPUs (Intel Xeon).", "rev-vdW-DF2 relaxation of a slab in our DFT code (100 atoms): 60 s on 16 vCPUs (AMD EPYC).", "rev-vdW-DF2 single point on a slab in our DFT code, with a search for lower electronic states, 3 runs (100 to 126 atoms): 44 to 1,631 s each on 16 vCPUs (AMD EPYC, Intel Xeon).", "r²SCAN+rVV10 single point on a slab in our DFT code, with a search for lower electronic states, 2 runs (100 to 126 atoms): 226 to 839 s each on 16 vCPUs (AMD EPYC, Intel Xeon).", "optB88-vdW single point on a slab in our DFT code, with a search for lower electronic states, 2 runs (100 to 126 atoms): 54 to 96 s each on 16 vCPUs (AMD EPYC).", "RPBE single point on a slab in our DFT code, with a search for lower electronic states, 2 runs (100 to 126 atoms): 54 to 59 s each on 16 vCPUs (AMD EPYC, Intel Xeon).", "searches for saddles and their ends with a learned potential, and not DFT (126 atoms): 48 s on one shared H100.", "rev-vdW-DF2 force constants of an adsorbate by finite differences in our DFT code, 5 runs (126 atoms): 1,166 to 1,407 s each on 16 vCPUs (AMD EPYC)."]}